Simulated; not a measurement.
{"formula": "Cs3AlP2", "space_group": "P2_1/c", "property": "refractive index and optical absorption", "method": {"name": "r²SCAN+rVV10 by independent particles, moved to HSE06's gap, without excitons, local fields, phonons or spin–orbit coupling", "program": "dft", "known_error": "In our tests on 54 crystals with direct gaps over 1.2 eV, it missed the refractive index measured below the gap by 3% on average, while Abbe numbers were about a quarter too high, and absorption near the edge was often only half the measured."}, "notes": ["The onsets share the error of HSE06's gap. In our tests on 150 semiconductors to which it gave 1 to 4 eV, HSE06 missed the measured gap by 0.3 eV on average, and was up to about 1 eV too narrow in ionic ones.", "The remaining notes are on the crystal's structure and ground state.", "The gap in r²SCAN+rVV10 is typically 20 to 30% too narrow, by our tests."], "caution": "Some of these results are doubtful; see the notes after them.", "values": {"refractive_index_at_long_wavelengths": 2.32, "electronic_permittivity": 5.37, "refractive_index_at_589_nm": 2.66, "refractive_index_at_589_nm_by_polarisation": {"at 8° from a": 2.4, "along b": 2.73, "nearly perpendicular to the ab plane": 2.84}, "birefringence_at_long_wavelengths": 0.241, "birefringence_at_589_nm": 0.44, "abbe_number": null, "onset_of_direct_absorption_at_1_per_μm_eV": 2.13, "onset_above_band_gap_eV": 0.31, "onset_of_direct_absorption_at_10_per_μm_eV": 2.69, "direct_absorption_at_589_nm_per_μm": 0.93, "efficiency_of_an_ideal_solar_cell_0.5_μm_thick_by_direct_absorption_percent": 17.6}, "structure": {"cell": {"a": 11.157, "b": 8.613, "c": 18.896, "beta": 99.35}, "sites": [["Cs", "4e", 0.0827, 0.0531, 0.2463], ["Cs", "4e", 0.1522, 0.5184, 0.968], ["Cs", "4e", 0.2659, 0.0808, 0.922], ["Cs", "4e", 0.2901, 0.1224, 0.6623], ["Cs", "4e", 0.3593, 0.737, 0.2887], ["Cs", "4e", 0.3783, 0.5639, 0.6134], ["Al", "4e", 0.0445, 0.6131, 0.5539], ["Al", "4e", 0.4647, 0.0528, 0.4274], ["P", "4e", 0.0511, 0.1576, 0.0639], ["P", "4e", 0.1063, 0.7102, 0.1391], ["P", "4e", 0.404, 0.1373, 0.3139], ["P", "4e", 0.4929, 0.7048, 0.9687]], "relaxed_in": "r²SCAN+rVV10", "starting_structure": "a measured one from the Crystallography Open Database"}, "ground_state": {"method": "r²SCAN+rVV10", "program": "dft", "energy_above_hull_meV_per_atom": 1, "magnetic_order": "none"}, "notes_on_the_results": {"notes": ["Every transition is moved up by 0.42 eV, which makes the least direct gap 1.83 eV, as in HSE06. That is also its band gap, to within 0.02 eV.", "The transition across r²SCAN+rVV10's least direct gap, at Γ, is forbidden or nearly so: its Kane energy 2|p|²/m is under 0.01 eV. The first transition at that point whose mean Kane energy is 1 eV or more lies 1.01 eV higher.", "Some polarisation reaches 1 per μm at 2.03 eV, and at 2.38 eV all of them do, a spread of 0.34 eV. The first polarisation lies along b and the last along a, 90° apart.", "Up to 9 eV, the mean ε₂, smoothed by 0.1 eV, has a peak of 6.3 at 4.6 eV.", "Light of 589 nm lies above the direct gap, so the index there is the real part of a complex one, which we haven't tested and which can change fast with the wavelength. The mean index rises by 0.4189 from 656 to 486 nm, for an Abbe number of 4.0, which doesn't count, since the crystal absorbs at or near those wavelengths.", "Sunlight (AM1.5G) offers 19.3 mA/cm² above the band gap of 1.81 eV, of which a film 500 nm thick on a mirror, with no reflection at its front, absorbs 12.7. With only the radiative loss of a perfect absorber with that gap, a film's efficiency would be 17.6%.", "The remaining notes are on the crystal's structure and ground state.", "Learned potentials relaxed some other structures of this formula and put them higher, and DFT didn't calculate them, so one may still be lower."]}, "run_times": {"this_property": ["HSE06 single point with band energies (48 atoms, 4 k-points, bands at 6 k-points): 63 s on 32 vCPUs (AMD EPYC).", "r²SCAN+rVV10 single point with independent-particle optics (48 atoms, 12 k-points, 460 bands, k·p interpolation between the k-points): 2.1 min on 16 vCPUs (AMD EPYC).", "r²SCAN+rVV10 single point with independent-particle optics (48 atoms, 12 k-points, 1 k-point for the optics, 81 empty bands): 66 s on 16 vCPUs (AMD EPYC).", "Together these used 85 vCPU-minutes."]}}